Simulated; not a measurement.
{"material": "amorphous SiO₂/largely crystalline HfO₂ with an oxide layer of 50% La and 50% Nb", "family": "dipole layers between amorphous silica and largely crystalline hafnia", "design": {"dopant": "La", "codopant": "Nb", "share": 50}, "added_cations_1e14_per_cm2": {"La": 3.63, "Nb": 3.63}, "method": "Learned potentials made this structure. NEP89 quenched the two films, and PET-MAD relaxed them, and then, with every mass set to 25 u, melted the middle of the stack at 5000 K, held it at 3200 K for 4.5 ps, cooled it to 1400 K in 9 ps and then to 100 K, and relaxed it. r²SCAN at 500 eV (PAW, Γ point, dipole correction) then relaxed it for up to 12 steps, towards 0.12 eV/Å. Atoms tagged 0 stayed where the potentials put them, and those tagged 2 moved as one body. The undoped stacks' and crystalline oxides' values were calculated beforehand in the DFT code, with the same PAW files. A threshold shift is the vacuum step of a blank, which is the same stack with a layer of HfO₂, less this stack's.", "check_against_measurements": "This method missed its check: for six elements, differences between mean shifts were 0.32 V off, where 0.25 was allowed and predicting no change gives 0.44. That supports a large change's direction, and not its size. The other quantities are unchecked. No measured shift was compared for Nb.", "limits": "There is no silicon channel, gate metal or fixed charge, and the layer was put at the interface by hand. The potentials have no explicit long-range electrostatics. PET-MAD's energies favour large dipoles more than r²SCAN's do, so it probably exaggerates differences between layers. The slab's free faces can set its gap. The melt's height is fixed by an assumed volume for each oxide, which the added thickness mostly repeats.", "note": "This is one small glass. Its step scatters from glass to glass by 0.6 to 1.2 V, depending on the layer, so only the mean of many is a prediction. A state's shares are as the DFT code divides it among the atoms, and another division would give other shares.", "zero_of_the_shifts": "The blank only adds HfO₂ to HfO₂, which should shift nothing, yet its vacuum step lies 0.26 ± 0.05 V from that of the stack with no layer, for an unknown cause. So the zero of these shifts is unsure by about that much, and those from the blank were mostly more negative than the measured ones.", "threshold_shift_of_all_cells_V": {"mean": -0.347, "standard_error": 0.067, "cells": 127, "mean_from_the_stack_with_no_layer": -0.077}, "r2SCAN": {"vacuum_step_hafnia_less_silica_eV": -1.884, "slab_gap_eV": 3.407, "highest_filled_state_shares": {"Si": 0.03, "O": 0.95, "Hf": 0.0, "La": 0.02, "Nb": 0.0}, "lowest_empty_state_shares": {"Si": 0.0, "O": 0.34, "Hf": 0.03, "La": 0.02, "Nb": 0.6}, "threshold_shift_V": -0.138, "largest_force_left_eV_per_angstrom": 0.153, "dopants": {"La": {"effective_coordination_number": 5.66, "oxygen_bond_angstrom": 2.447, "share_of_its_oxygens_on_Si": 0.25, "share_of_its_oxygens_on_Hf": 0.55}, "Nb": {"effective_coordination_number": 4.4, "oxygen_bond_angstrom": 1.915, "share_of_its_oxygens_on_Si": 0.2, "share_of_its_oxygens_on_Hf": 0.6}}, "Si_O_Si_bridges": 44, "oxygens_on_one_Si": 8, "O_O_bonds": 0}, "structure_from_the_learned_potentials": {"cell_angstrom": [10.5, 10.5, 30.0], "elements": "Si O Si O Si O Si Si O O O Si O Si O O O Si O O O O Si O Si O O O O Si O O O O O O Si Si Si Si Si O O O O O Si O O O O O O O O O Si O O O Si Si O O O Si O Si O O Si Si O O Hf Hf O O Hf O Hf O O O O Hf Hf O Hf O Hf O O Hf O O O O O Hf O Hf O O O O Hf O O O O Hf O O Hf O O Hf Hf O O Hf O Hf Hf O Hf O O O Hf O O O Hf O O O O O O Hf Hf O La O O O O O O La La O O Nb O Nb O O O La O Nb O Nb O O", "tags": "010100001111110111111101100110010010111010000111100000100001010011010010121221122121122112221112211121211111221211112211122212121221221222121222111111111111111111111111", "positions_angstrom": [[3.743, 9.258, 7.493], [5.646, 3.278, 11.202], [0.996, 9.025, 6.652], [3.406, 1.95, 11.09], [5.669, 6.847, 7.659], [3.729, 0.395, 7.707], [1.188, 6.043, 6.332], [9.689, 3.949, 6.101], [10.093, 7.869, 14.985], [6.365, 4.597, 13.259], [8.459, 3.453, 12.365], [8.698, 0.853, 9.481], [1.115, 8.444, 10.758], [1.991, 4.774, 11.025], [6.398, 7.084, 9.084], [8.383, 6.191, 13.842], [9.353, 3.042, 19.098], [7.298, 5.172, 14.51], [0.531, 4.732, 10.147], [8.768, 9.876, 10.2], [6.319, 5.87, 15.567], [2.176, 4.065, 12.468], [3.985, 4.706, 6.454], [9.603, 1.246, 13.346], [2.583, 9.798, 13.766], [5.349, 4.508, 5.528], [6.988, 3.467, 7.362], [8.756, 1.841, 10.705], [2.177, 0.4, 12.675], [10.188, 5.199, 8.766], [9.614, 4.097, 7.728], [1.846, 0.235, 10.009], [8.946, 6.193, 9.051], [3.477, 3.138, 6.692], [2.379, 6.334, 11.322], [4.702, 2.614, 8.774], [6.998, 4.021, 11.838], [9.477, 7.372, 13.599], [4.296, 3.048, 10.271], [4.295, 1.884, 7.389], [9.549, 2.185, 12.063], [2.595, 9.152, 6.344], [4.532, 5.652, 7.704], [8.241, 4.316, 5.395], [0.747, 9.041, 8.262], [3.263, 4.286, 10.091], [1.497, 7.477, 11.986], [7.831, 7.657, 11.074], [0.163, 6.81, 12.63], [8.18, 1.117, 6.357], [0.695, 7.567, 5.985], [9.844, 1.242, 8.367], [0.072, 10.287, 6.163], [0.232, 5.026, 5.515], [0.625, 2.143, 11.455], [2.716, 5.594, 5.928], [6.854, 4.629, 6.21], [5.634, 1.477, 6.577], [7.288, 1.22, 8.768], [5.273, 1.645, 13.619], [9.772, 1.103, 6.715], [8.119, 9.171, 11.542], [5.046, 8.304, 7.157], [3.22, 8.6, 8.886], [7.282, 5.162, 10.745], [7.634, 6.516, 9.962], [6.85, 6.189, 6.72], [1.772, 9.195, 9.5], [0.929, 5.877, 7.943], [10.278, 2.436, 5.917], [1.956, 1.223, 11.295], [7.044, 1.832, 7.272], [4.629, 1.035, 16.995], [2.937, 3.119, 22.592], [5.28, 1.309, 19.023], [1.688, 6.61, 24.178], [5.792, 4.865, 24.602], [1.376, 3.251, 18.738], [2.738, 10.146, 20.584], [0.542, 4.861, 24.605], [1.689, 3.113, 24.178], [1.8, 0.823, 17.728], [8.187, 3.112, 22.592], [3.982, 3.046, 18.785], [4.24, 3.94, 16.344], [9.6, 8.361, 23.074], [6.938, 3.113, 24.179], [6.906, 4.913, 20.062], [2.776, 3.21, 20.461], [0.544, 8.361, 24.598], [4.351, 8.365, 23.074], [5.466, 10.114, 22.789], [3.994, 4.834, 20.955], [5.134, 7.619, 15.667], [9.68, 1.697, 16.925], [0.544, 1.363, 24.601], [8.185, 6.616, 22.592], [6.748, 1.562, 20.475], [9.282, 1.333, 20.914], [5.209, 8.464, 19.067], [2.985, 4.866, 24.55], [7.965, 6.592, 20.553], [0.214, 6.609, 22.789], [9.561, 4.691, 17.288], [4.051, 8.379, 20.948], [1.513, 4.854, 20.681], [7.999, 10.159, 20.409], [9.238, 8.413, 20.939], [0.216, 3.113, 22.788], [2.935, 10.112, 22.59], [1.561, 8.53, 20.341], [9.601, 4.861, 23.075], [7.406, 0.364, 15.024], [6.913, 10.108, 12.092], [0.106, 1.407, 18.988], [1.29, 6.492, 18.77], [8.236, 1.366, 24.55], [1.687, 10.111, 24.175], [0.005, 8.234, 19.087], [1.515, 1.265, 20.444], [4.097, 1.42, 20.884], [9.601, 1.364, 23.074], [5.793, 1.363, 24.604], [6.937, 6.614, 24.177], [7.919, 3.164, 20.508], [2.986, 8.363, 24.549], [2.757, 6.548, 20.434], [2.985, 1.365, 24.543], [6.737, 8.144, 20.364], [8.232, 4.864, 24.547], [4.351, 4.864, 23.075], [9.345, 4.859, 20.951], [8.236, 8.364, 24.55], [8.185, 10.115, 22.593], [0.052, 4.902, 19.205], [5.465, 3.114, 22.79], [2.936, 6.614, 22.592], [5.794, 8.366, 24.601], [6.53, 10.166, 18.904], [0.212, 10.112, 22.788], [3.593, 6.564, 15.196], [4.353, 1.363, 23.073], [6.939, 10.114, 24.179], [5.465, 6.615, 22.787], [5.522, 5.054, 17.96], [1.681, 9.944, 15.119], [2.621, 1.995, 15.514], [1.673, 4.537, 16.408], [4.032, 10.011, 14.472], [9.516, 10.152, 19.019], [6.004, 7.475, 17.534], [3.885, 3.433, 13.891], [1.587, 7.029, 16.174], [9.224, 6.624, 19.015], [6.098, 8.572, 14.278], [2.664, 3.162, 16.995], [7.91, 3.857, 15.303], [3.111, 0.067, 16.577], [0.555, 8.745, 17.336], [9.015, 8.828, 12.903], [3.683, 8.773, 16.836], [9.741, 10.351, 15.137], [4.067, 6.675, 18.971], [6.11, 10.492, 13.836], [6.959, 2.939, 18.05], [8.561, 3.205, 16.98], [3.962, 10.163, 19.014], [2.298, 8.326, 13.127]]}, "structure_after_r2SCAN": {"cell_angstrom": [10.5, 10.5, 30.0], "elements": "Si O Si O Si O Si Si O O O Si O Si O O O Si O O O O Si O Si O O O O Si O O O O O O Si Si Si Si Si O O O O O Si O O O O O O O O O Si O O O Si Si O O O Si O Si O O Si Si O O Hf Hf O O Hf O Hf O O O O Hf Hf O Hf O Hf O O Hf O O O O O Hf O Hf O O O O Hf O O O O Hf O O Hf O O Hf Hf O O Hf O Hf Hf O Hf O O O Hf O O O Hf O O O O O O Hf Hf O La O O O O O O La La O O Nb O Nb O O O La O Nb O Nb O O", "tags": "010100001111110111111101100110010010111010000111100000100001010011010010121221122121122112221112211121211111221211112211122212121221221222121222111111111111111111111111", "positions_angstrom": [[3.743, 9.258, 7.493], [5.542, 3.271, 11.197], [0.996, 9.025, 6.652], [3.311, 2.004, 11.054], [5.669, 6.847, 7.659], [3.729, 0.395, 7.707], [1.188, 6.043, 6.332], [9.689, 3.949, 6.101], [9.923, 8.073, 14.89], [6.219, 4.824, 13.048], [8.336, 3.443, 12.216], [8.691, 0.766, 9.438], [1.104, 8.505, 10.765], [1.95, 4.802, 10.983], [6.398, 7.084, 9.084], [8.243, 6.38, 13.733], [8.77, 3.571, 18.87], [7.034, 5.483, 14.323], [0.494, 4.723, 10.139], [8.739, 9.711, 9.952], [6.087, 6.205, 15.39], [2.103, 4.086, 12.413], [3.985, 4.706, 6.454], [9.568, 1.453, 13.448], [2.542, 9.799, 13.695], [5.349, 4.508, 5.528], [6.988, 3.467, 7.362], [8.742, 1.555, 10.798], [2.165, 0.4, 12.599], [10.188, 5.199, 8.766], [9.614, 4.097, 7.728], [1.821, 0.267, 9.944], [8.946, 6.193, 9.051], [3.477, 3.138, 6.692], [2.307, 6.362, 11.297], [4.702, 2.614, 8.774], [6.89, 4.06, 11.746], [9.367, 7.524, 13.493], [4.228, 3.076, 10.235], [4.295, 1.884, 7.389], [9.48, 2.202, 12.058], [2.595, 9.152, 6.344], [4.532, 5.652, 7.704], [8.241, 4.316, 5.395], [0.747, 9.041, 8.262], [3.215, 4.326, 10.039], [1.41, 7.489, 11.969], [7.831, 7.556, 11.083], [0.063, 6.856, 12.603], [8.18, 1.117, 6.357], [0.695, 7.567, 5.985], [9.844, 1.242, 8.367], [0.072, 10.287, 6.163], [0.232, 5.026, 5.515], [0.555, 2.15, 11.437], [2.716, 5.594, 5.928], [6.854, 4.629, 6.21], [5.634, 1.477, 6.577], [7.288, 1.22, 8.768], [5.187, 1.493, 13.383], [9.772, 1.103, 6.715], [8.098, 9.124, 11.346], [5.046, 8.304, 7.157], [3.22, 8.6, 8.886], [7.202, 5.071, 10.553], [7.62, 6.473, 9.925], [6.85, 6.189, 6.72], [1.773, 9.209, 9.488], [0.929, 5.877, 7.943], [10.278, 2.436, 5.917], [1.88, 1.242, 11.236], [7.044, 1.832, 7.272], [4.166, 1.525, 16.72], [2.319, 3.658, 22.265], [4.778, 1.873, 18.746], [1.07, 7.149, 23.852], [5.174, 5.404, 24.275], [0.773, 3.728, 18.482], [2.153, 10.692, 20.269], [-0.076, 5.4, 24.278], [1.071, 3.652, 23.852], [1.284, 1.328, 17.598], [7.568, 3.651, 22.266], [3.376, 3.552, 18.462], [3.751, 4.14, 15.973], [8.982, 8.9, 22.747], [6.32, 3.652, 23.852], [6.291, 5.469, 19.728], [2.167, 3.728, 20.149], [-0.074, 8.9, 24.272], [3.733, 8.904, 22.747], [4.848, 10.653, 22.462], [3.397, 5.366, 20.633], [4.942, 8.089, 15.459], [9.193, 2.133, 16.777], [-0.074, 1.902, 24.274], [7.568, 7.155, 22.265], [6.191, 2.049, 20.24], [8.719, 1.823, 20.601], [4.622, 8.965, 18.688], [2.367, 5.405, 24.224], [7.359, 7.14, 20.201], [-0.404, 7.148, 22.462], [9.046, 5.131, 17.011], [3.476, 8.929, 20.596], [0.916, 5.376, 20.389], [7.386, 10.647, 20.09], [8.671, 8.925, 20.631], [-0.402, 3.652, 22.461], [2.317, 10.651, 22.264], [0.97, 9.074, 20.073], [8.983, 5.4, 22.748], [7.218, 0.148, 14.883], [6.868, 10.083, 11.769], [-0.495, 1.924, 18.82], [0.73, 7.015, 18.508], [7.618, 1.905, 24.223], [1.069, 10.65, 23.849], [-0.548, 8.767, 18.818], [0.944, 1.812, 20.253], [3.53, 1.949, 20.57], [8.983, 1.902, 22.748], [5.175, 1.902, 24.277], [6.319, 7.153, 23.85], [7.265, 3.731, 20.18], [2.368, 8.902, 24.222], [2.193, 7.059, 20.118], [2.367, 1.904, 24.217], [6.177, 8.728, 20.07], [7.614, 5.403, 24.22], [3.733, 5.403, 22.748], [8.721, 5.404, 20.635], [7.618, 8.903, 24.224], [7.567, 10.654, 22.266], [-0.537, 5.421, 18.917], [4.847, 3.652, 22.463], [2.318, 7.152, 22.265], [5.176, 8.905, 24.274], [5.935, 10.7, 18.583], [-0.406, 10.651, 22.462], [3.502, 6.851, 15.504], [3.735, 1.902, 22.746], [6.321, 10.652, 23.853], [4.847, 7.154, 22.46], [4.903, 5.541, 17.52], [1.642, 10.063, 15.03], [2.084, 2.201, 15.328], [1.235, 4.99, 16.201], [4.057, 9.846, 14.257], [8.926, 10.63, 18.708], [5.702, 7.892, 17.363], [3.758, 3.211, 13.715], [1.39, 7.454, 16.113], [8.674, 7.159, 18.696], [5.996, 8.446, 13.81], [2.128, 3.528, 16.712], [7.511, 4.084, 15.078], [2.654, 0.481, 16.588], [0.214, 9.334, 17.136], [9.003, 8.957, 12.721], [3.533, 9.24, 16.763], [9.556, 10.549, 15.193], [3.476, 7.187, 18.623], [6.063, 10.351, 13.514], [6.379, 3.387, 17.88], [8.06, 3.614, 16.805], [3.358, 10.732, 18.672], [2.175, 8.303, 13.165]]}, "run_times": ["melt and quench of 2 cells with the learned potential PET-MAD, 64 runs (168 atoms): 2,417 to 5,120 s each on 4 vCPUs (AMD EPYC, Intel Xeon).", "r²SCAN relaxation, 127 runs (168 atoms): 125 to 1,059 s each on 16 vCPUs (AMD EPYC, Intel Xeon).", "HSE06 single point, 4 runs (168 atoms): 414 to 1,059 s each on 16 vCPUs (AMD EPYC, Intel Xeon)."]}